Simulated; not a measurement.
{"formula": "HfMnSi", "space_group": "P4/nmm", "property": "electric field gradients and quadrupole couplings", "method": {"name": "r²SCAN", "program": "dft", "known_error": "In our tests on 74 crystals, none a known magnet or with a U, 83 quadrupole couplings lay typically 10% from the measured ones, but small ones can be far off, and in four salts with nearly degenerate d orbitals Fe's Mössbauer splittings were mostly 1.6 to 3 times too large."}, "notes": ["The gradients are for atoms at rest. Vzz is the tensor's principal value of largest size. A coupling is the size of eQVzz/h, for the isotope's tabulated quadrupole moment Q (Stone, IAEA, INDC(NDS)-0833, 2021).", "Spin–orbit coupling is left out, which can move the gradients at and beside Hf. In our tests it moved some heavy elements' by next to nothing, and Bi's in Bi₂Se₃ by over half.", "The gradients are those of the magnetic state, whose order, uneven filling of the orbitals or slight distortion can give a site a gradient or an asymmetry that the structure's symmetry forbids. Where it makes a site's atoms differ, the largest is given. An NQR line leaves out the hyperfine field of that order, which would split it.", "The remaining notes are on the crystal's structure and ground state.", "r²SCAN can give a metal moments that are too large, or that the real one lacks, and can choose the wrong order."], "caution": "Some of these results are doubtful; see the notes after them.", "values": {"sites": {"Hf": {"Vzz_1e21_V_per_m2": -10.2, "asymmetry": 0.0, "isotope": "177Hf", "quadrupole_coupling_size_MHz": 832, "highest_NQR_line_MHz": 178}, "Mn": {"Vzz_1e21_V_per_m2": 0.82, "asymmetry": 0.0, "Vzz_axis": "along c", "isotope": "55Mn", "quadrupole_coupling_size_MHz": 6.58, "highest_NQR_line_MHz": 1.97}, "Si": {"Vzz_1e21_V_per_m2": -0.2, "asymmetry": 0.0}}}, "structure": {"origin_choice": 2, "cell": {"a": 3.701, "c": 6.762}, "sites": [["Hf", "2c", 0.25, 0.25, 0.3468], ["Mn", "2a", 0.75, 0.25, 0], ["Si", "2c", 0.25, 0.25, 0.7605]], "relaxed_in": "r²SCAN", "starting_structure": "a calculated one from the Alexandria database"}, "ground_state": {"method": "r²SCAN", "program": "dft", "energy_above_hull_meV_per_atom": 40, "magnetic_order": "antiferromagnetic"}, "notes_on_the_results": {"notes": ["By Löwdin's projections, Mn's d orbitals hold 5.86 electrons, and dxy + dx²−y² − (dxz + dyz)/2 − dz² is +0.06, with z along the axis of Vzz. These counts move charge from anions to cations, so they compare only between sites with like neighbours, and to about 0.03 electron. A positive imbalance makes Vzz more positive, but uneven p orbitals, which aren't counted, often outweigh it.", "At Hf and Si, a coarser mesh of k-points may change the gradient by up to a quarter, or by 0.04 × 10²¹ V/m² where it is small.", "The remaining notes are on the crystal's structure and ground state.", "The crystal lies 40 meV per atom above another structure of this formula, one from the Materials Project in space group Pnma."]}, "run_times": {"this_property": ["r²SCAN single point with electric field gradients, 2 runs (12 atoms, spin-polarised): 18 s (484 k-points) and 38 s (972 k-points) on 16 vCPUs (Intel Xeon).", "r²SCAN single point (12 atoms, 484 k-points, spin-polarised): 23 s on 16 vCPUs (Intel Xeon).", "Together these used 21 vCPU-minutes."]}}